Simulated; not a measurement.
{"formula": "Mg2InNbN4", "space_group": "Pmn2_1", "property": "electric field gradients and quadrupole couplings", "method": {"name": "r²SCAN", "program": "dft", "known_error": "In our tests on 74 crystals, 83 quadrupole couplings of various elements lay typically 10% from the measured ones, and within 25% four times in five, though small ones can be far off."}, "notes": ["The gradients are for atoms at rest. Vzz is the tensor's principal value of largest size. A coupling is the size of eQVzz/h, for the isotope's tabulated quadrupole moment Q (Stone, IAEA, INDC(NDS)-0833, 2021). A site's number counts its element's sites in the structure's order.", "Spin–orbit coupling is left out, which can move the gradients at and beside In. In our tests it moved some heavy elements' by next to nothing, and Bi's in Bi₂Se₃ by over half.", "The remaining notes are on the crystal's structure and ground state.", "The gap in r²SCAN is typically 20 to 30% too narrow, by our tests."], "caution": "Some of these results are doubtful; see the notes after them.", "values": {"sites": {"Mg": {"Vzz_1e21_V_per_m2": 0.44, "asymmetry": 0.88, "isotope": "25Mg", "quadrupole_coupling_size_MHz": 2.13, "highest_NQR_line_MHz": 0.573}, "In": {"Vzz_1e21_V_per_m2": -4.01, "asymmetry": 0.28, "Vzz_axis": "along a", "isotope": "115In", "quadrupole_coupling_size_MHz": 74.8, "highest_NQR_line_MHz": 12.4}, "Nb": {"Vzz_1e21_V_per_m2": 3.71, "asymmetry": 0.54, "isotope": "93Nb", "quadrupole_coupling_size_MHz": 28.7, "highest_NQR_line_MHz": 4.67}, "N1": {"Vzz_1e21_V_per_m2": 3.25, "asymmetry": 0.16, "isotope": "14N", "quadrupole_coupling_size_MHz": 1.61, "highest_NQR_line_MHz": 1.27}, "N2": {"Vzz_1e21_V_per_m2": 3.09, "asymmetry": 0.17, "isotope": "14N", "quadrupole_coupling_size_MHz": 1.52, "highest_NQR_line_MHz": 1.21}, "N3": {"Vzz_1e21_V_per_m2": 3.35, "asymmetry": 0.23, "isotope": "14N", "quadrupole_coupling_size_MHz": 1.65, "highest_NQR_line_MHz": 1.34}}}, "structure": {"cell": {"a": 6.859, "b": 5.931, "c": 5.389}, "sites": [["Mg", "4b", 0.2488, 0.1661, 0], ["In", "2a", 0, 0.3347, 0.4992], ["Nb", "2a", 0, 0.6707, 0.9949], ["N", "2a", 0, 0.3538, 0.0951], ["N", "2a", 0, 0.6785, 0.6355], ["N", "4b", 0.2335, 0.8289, 0.1095]], "relaxed_in": "r²SCAN", "starting_structure": "a calculated one from the Alexandria database"}, "ground_state": {"method": "r²SCAN", "program": "dft", "energy_above_hull_meV_per_atom": 34, "magnetic_order": "none"}, "notes_on_the_results": {"notes": ["By Löwdin's projections, In's p orbital along the axis of Vzz holds 0.51 electrons, and the two across it 0.51 each on average. These counts move charge from anions to cations, so they compare only between sites with like neighbours, and to about 0.03 electron. In our tests an imbalance of under 0.2 electron followed the gradient poorly.", "Where the asymmetry is near 1, Vzz's sign and axis say little."]}, "run_times": {"this_property": ["r²SCAN single point with electric field gradients (16 atoms, 180 k-points): 22 s on 4 vCPUs (AMD EPYC).", "r²SCAN single point (16 atoms, 180 k-points): 33 s on 4 vCPUs (AMD EPYC).", "Together these used 3.7 vCPU-minutes."]}}